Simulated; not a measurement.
{"material": "amorphous Fe₇₀Co₁₇B₈Hf₅", "nominal_atomic_percent": {"B": 8.0, "Co": 17.0, "Fe": 70.0, "Hf": 5.0}, "how_its_cells_were_made": "The learned potential PET-OMat-S 1.0 cooled 4 melts of about 100 atoms (starting temperature 2700 to 2900 K) at 74 to 81 K/ps, with its pressure corrected to DFT's, to 45% of their starting temperature, and then to 300 K in a few ps. VASP, in r²SCAN at one k-point, with collinear spin from a ferromagnetic start, then relaxed each glass's atoms and volume at 0 K. So fast a quench leaves more disorder than a real glass has, and the composition may really crystallise or unmix.", "cell": "Number 4 of 4. One cell's values scatter about the glass's.", "atoms_in_the_cell": {"B": 8, "Co": 18, "Fe": 72, "Hf": 5}, "structure": {"method": "A learned potential's quench, relaxed in r²SCAN by VASP.", "cubic_cell_side_angstrom": 10.664, "positions_angstrom": {"B": [[4.29, 8.51, 8.41], [7.6, 10.41, 3.63], [6.65, 5.68, 10.43], [3.3, 8.54, 5.56], [9.07, 9.67, 6.23], [1.8, 6.21, 8.21], [1.14, 10.24, 0.7], [6.82, 6.73, 5.65]], "Co": [[8.13, 5.79, 9.16], [6.48, 5.27, 7.07], [9.65, 9.72, 8.29], [5.34, 7.95, 4.93], [8.15, 5.12, 5.05], [1.25, 7.95, 0.46], [8.88, 1.42, 3.59], [7.99, 4.52, 0.76], [10.11, 10.62, 1.9], [4.39, 2.7, 9.82], [1.37, 9.69, 9.45], [7.44, 6.93, 1.07], [2.94, 2.31, 7.99], [0.09, 2.81, 7.55], [5.14, 0.4, 2.19], [7.63, 2.22, 9.75], [1.42, 8.33, 4.53], [1.21, 1.81, 1.52]], "Fe": [[7.41, 9.78, 7.38], [8.45, 8.6, 2.52], [1.29, 5.56, 10.06], [7.14, 6.68, 3.54], [8.21, 3.73, 3.12], [6.51, 2.71, 1.02], [4.43, 3.74, 6.81], [3.63, 5.12, 2.74], [5.08, 4.77, 0.58], [6.69, 3.11, 5.49], [5.29, 7.1, 9.81], [2.52, 7.61, 2.47], [6.51, 9.03, 0.6], [0.54, 1.33, 3.75], [3.84, 1.19, 6.13], [6.56, 1.84, 3.33], [8.42, 4.0, 7.39], [5.47, 0.73, 10.54], [5.78, 9.56, 9.09], [9.81, 6.43, 0.2], [9.43, 3.71, 9.63], [7.68, 0.31, 1.5], [3.36, 6.84, 4.45], [3.8, 9.36, 3.71], [2.73, 4.65, 5.14], [7.82, 10.6, 9.68], [2.62, 1.1, 10.48], [4.27, 2.6, 1.84], [9.3, 2.77, 5.47], [5.05, 7.09, 2.17], [1.96, 4.38, 7.36], [9.39, 5.82, 2.59], [1.06, 5.99, 4.01], [0.28, 9.0, 6.51], [3.57, 4.9, 9.19], [1.66, 2.47, 5.63], [0.03, 3.88, 1.02], [9.08, 2.24, 1.37], [4.42, 2.95, 4.35], [1.36, 3.13, 9.55], [5.63, 0.14, 4.79], [3.31, 6.41, 0.57], [2.67, 3.91, 0.69], [3.68, 0.03, 8.61], [9.61, 7.25, 4.59], [3.1, 1.05, 3.46], [7.92, 8.13, 9.4], [1.21, 5.72, 1.76], [8.77, 1.43, 7.74], [5.32, 5.33, 4.89], [10.51, 5.27, 8.21], [1.37, 0.62, 7.71], [10.54, 3.73, 3.5], [10.35, 0.69, 6.0], [6.24, 4.12, 9.13], [7.87, 0.63, 5.52], [9.64, 9.06, 0.2], [6.0, 4.4, 2.83], [6.15, 9.08, 2.94], [0.23, 7.66, 8.82], [9.87, 9.8, 4.19], [2.77, 7.56, 9.3], [7.55, 8.79, 5.06], [10.49, 4.79, 5.81], [2.42, 8.91, 7.34], [4.8, 9.55, 6.66], [1.97, 10.46, 5.28], [1.58, 9.96, 2.69], [1.1, 6.71, 6.37], [2.12, 3.33, 3.08], [6.27, 7.71, 7.45], [0.05, 7.94, 2.46]], "Hf": [[8.87, 7.08, 7.03], [3.7, 9.3, 0.63], [3.95, 6.5, 6.99], [10.37, 1.05, 9.99], [5.96, 1.44, 7.78]]}}, "density": {"method": "The volume that VASP's r²SCAN gave after the learned potential's quench.", "known_error": "Against 31 measured amorphous metals it was 3% high on average, and its root-mean-square error in a change was 9%.", "g_per_cm3": 8.3}}